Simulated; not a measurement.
{"formula": "Zn0.25Ni0.75Cr2O4", "space_group": "Fd-3m", "property": "random alloy", "of": {"alloy": "Zn1-xNixCr2O4", "x": 0.75}, "method": {"name": "r²SCAN+U (U = 2.4 eV on Ni and 1 eV on Cr) on a special quasirandom cell of 112 atoms, at 0 K and without the entropy of mixing; the gap is HSE06's without spin–orbit coupling, from that cell's highest filled level to its lowest empty one", "program": "The DFT code, and icet 4.0 for the arrangement", "known_error": "In our tests on 44 magnetic insulators of 3d metals, HSE06 missed the measured gap, mostly an edge of absorption, by 0.7 eV on average, and was usually too wide."}, "notes": ["The gap is that of one small arrangement, whose outermost levels may lie on a few atoms, so it can differ in a larger cell.", "In our tests two codes' mixing energies differed by up to 1.3 meV per atom, which here would be 0.05 eV in the interaction parameter.", "r²SCAN+U can choose the wrong magnetic order for an end member, or give one to a crystal that really has none.", "The cell holds only 4 Zn atoms, so it is a rough stand-in for a random alloy.", "The distances are means over each shared site's 4 nearest atoms.", "The formation energy is relative to Ni's fitted energy, hcp Zn, Cr's fitted energy and O₂'s fitted energy."], "caution": "Some of these results are doubtful; see the notes after them.", "values": {"band_gap_eV": 3.72, "mixing_energy_meV_per_atom": 0.7, "interaction_parameter_eV_per_shared_site": 0.028, "formation_energy_eV_per_atom": -2.085, "net_spin_moment_μB_per_atom": null, "mean_sizes_of_spin_moments_in_atomic_spheres_μB": {"Ni": 1.66, "Cr": 2.43}, "density_g_per_cm3": 5.25, "volume_Å3_per_atom": 10.32, "volume_above_vegards_law_percent": 0.1, "mean_nearest_neighbour_distances_Å": {"Zn–O": 1.97, "Ni–O": 1.97}}, "structure": {"origin_choice": 2, "cell": {"a": 8.333}, "sites": [[{"Zn": 0.25, "Ni": 0.75}, "8a", 0.125, 0.125, 0.125], ["Cr", "16d", 0.5, 0.5, 0.5], ["O", "32e", 0.2613, 0.2613, 0.2613]], "relaxed_in": "r²SCAN+U", "starting_structure": "one between the relaxed ZnCr2O4 and NiCr2O4, both begun in the structure of ZnCr2O4, which is a measured one from the Crystallography Open Database"}, "ground_state": {"method": "r²SCAN+U", "program": "dft", "energy_above_hull_meV_per_atom": 17}, "notes_on_the_results": {"notes": ["Those differ slightly, which adds to the error of any difference between the runs, and can by itself fail a check.", "Among measured and predicted phases the hull is of Cr2O3 (R-3c), ZnCr2O4 (Fd-3m) and NiO (Fm-3m), and lies 16 meV per atom below the end members in this structure, from which the mixing energy is taken.", "The cell's spins were started in the antiferromagnetic order that was found for NiCr2O4, with its ions' orbitals filled as in the end members. No other start was tried, so a lower state may exist, and a real alloy's spins may be disordered. The mixing energy is taken from each end member's own lowest state, which for ZnCr2O4 is antiferromagnetic.", "The cell's net moment of 0.07 μB per atom doesn't count as a value, since it depends on how this one arrangement shares the atoms between the two directions of spin.", "The structure is the supercell's average, in ZnCr2O4's symmetry, and the atoms lie up to 0.08 Å from its sites. A learned potential took the relaxation's first steps, and DFT finished it."]}, "run_times": {"this_property": ["r²SCAN+U single point, 8 runs: from 5 s (14 atoms, 4×4×4 k-mesh, light settings) to 15 s (28 atoms, 32 k-points, spin-polarised, light settings) on 4 vCPUs (AMD EPYC), summing to 78 s.", "r²SCAN+U single point (28 atoms, 150 k-points, spin-polarised): 15 s on 16 vCPUs (AMD EPYC).", "r²SCAN+U relaxation, 2 runs (14 atoms, 4×4×4 k-mesh, spin-polarised, 5 steps): 13 to 15 s each on 4 vCPUs (AMD EPYC).", "r²SCAN+U relaxation, 2 runs (28 atoms, 36 k-points, spin-polarised, 5 steps): 12 to 18 s each on 16 vCPUs (AMD EPYC).", "r²SCAN+U single point with band energies, 3 runs (28 atoms, 150 k-points, spin-polarised): from 30 s (bands at 19 k-points) to 41 s (bands at 65 k-points) on 16 vCPUs (AMD EPYC), summing to 1.7 min.", "The learned potential PET-OMat, first guess at the structure, which DFT may not use (14 atoms): 11 s on 4 vCPUs (AMD EPYC).", "r²SCAN+U single point (14 atoms, 4×4×4 k-mesh, spin-polarised): 15 s on 4 vCPUs (AMD EPYC).", "r²SCAN+U search for the lowest filling of the orbitals, 3 runs (spin-polarised, light settings): from 82 s (28 atoms, 8 k-points) to 3.4 min (14 atoms, 16 k-points) on 4 vCPUs (AMD EPYC), summing to 6.5 min.", "r²SCAN+U single point, 33 runs: from 10 s (14 atoms, 4×4×4 k-mesh, light settings) to 52 s (28 atoms, 36 k-points, spin-polarised, light settings) on 4 vCPUs (AMD EPYC), summing to 13 min.", "r²SCAN+U single point, 5 runs (spin-polarised): from 12 s (28 atoms, 36 k-points, light settings) to 19 min (112 atoms, 60 k-points) on 16 vCPUs (AMD EPYC), summing to 20 min.", "r²SCAN+U relaxation (14 atoms, 4×4×4 k-mesh, spin-polarised, 6 steps): 46 s on 4 vCPUs (AMD EPYC).", "r²SCAN+U relaxation, 7 runs (spin-polarised): from 20 s (14 atoms, 4×4×4 k-mesh, 6 steps) to 6.5 min (112 atoms, 12 k-points, 6 steps) on 16 vCPUs (AMD EPYC), summing to 10 min.", "r²SCAN+U single point with band energies, 5 runs (spin-polarised): from 32 s (28 atoms, 144 k-points, bands at 23 k-points) to 26 min (112 atoms, 60 k-points, bands at 49 k-points) on 16 vCPUs (AMD EPYC), summing to 70 min.", "The learned potential PET-OMat, relaxations of the shaken end members, with the choice of their supercell (112 atoms): 61 s on 4 vCPUs (AMD EPYC).", "icet and the learned potential PET-OMat, search for a special quasirandom structure, and its relaxation to start DFT from (112 atoms): 33 s on 4 vCPUs (AMD EPYC).", "HSE06 single point with band energies (112 atoms, 4 k-points, bands at 1 k-point, spin-polarised): 4.9 min on 32 vCPUs (AMD EPYC).", "Together these used 32 vCPU-hours.", "Its runs, timed or not, include those on its pure end members."]}}